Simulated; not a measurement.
{"material": "amorphous Zr₃₀Cu₂₀Ni₂₀Nb₁₅Ti₁₅", "nominal_atomic_percent": {"Cu": 20.0, "Nb": 15.0, "Ni": 20.0, "Ti": 15.0, "Zr": 30.0}, "how_its_cells_were_made": "The learned potential PET-MAD-S 1.6 cooled 6 melts of about 100 atoms (starting temperature 1700 to 2100 K) at 13 to 17 K/ps, with its pressure corrected to DFT's, to 45% of their starting temperature, and then to 300 K in a few ps. VASP, in r²SCAN at one k-point, without spin, then relaxed each glass's atoms and volume at 0 K. So fast a quench leaves more disorder than a real glass has, and the composition may really crystallise or unmix.", "cell": "Number 6 of 6. One cell's values scatter about the glass's.", "atoms_in_the_cell": {"Cu": 21, "Nb": 15, "Ni": 20, "Ti": 15, "Zr": 30}, "structure": {"method": "A learned potential's quench, relaxed in r²SCAN by VASP.", "cubic_cell_side_angstrom": 11.862, "positions_angstrom": {"Cu": [[0.98, 11.6, 5.46], [0.38, 8.53, 7.28], [9.61, 4.43, 8.94], [2.06, 7.95, 9.07], [1.28, 4.03, 9.11], [4.83, 1.97, 5.17], [3.73, 3.71, 0.87], [1.82, 2.39, 2.29], [9.75, 10.92, 1.83], [2.32, 9.89, 7.66], [9.8, 8.72, 10.16], [9.76, 9.34, 7.71], [8.67, 5.18, 6.73], [9.26, 1.29, 3.15], [4.3, 1.73, 11.26], [0.24, 9.37, 9.71], [5.1, 5.32, 7.62], [7.66, 7.63, 10.77], [6.69, 5.59, 11.6], [2.14, 0.39, 0.5], [3.42, 2.09, 8.95]], "Nb": [[10.06, 7.29, 6.05], [11.63, 10.98, 11.77], [2.1, 5.81, 10.94], [1.41, 4.98, 1.49], [11.29, 6.67, 3.15], [3.07, 9.53, 5.1], [9.81, 10.95, 4.83], [7.49, 1.04, 5.17], [0.97, 1.85, 7.84], [6.22, 5.17, 2.69], [11.38, 3.97, 6.97], [6.7, 2.28, 3.14], [4.44, 9.1, 2.13], [5.98, 2.57, 7.56], [4.83, 10.96, 0.24]], "Ni": [[9.48, 6.21, 10.66], [10.07, 11.13, 9.85], [2.79, 5.77, 8.49], [6.58, 0.83, 0.25], [8.44, 2.85, 7.27], [8.71, 7.16, 8.39], [0.06, 1.14, 10.35], [10.61, 4.92, 4.91], [6.0, 11.76, 6.83], [9.54, 8.52, 0.89], [4.46, 5.81, 5.25], [5.64, 8.89, 11.34], [7.99, 0.27, 10.17], [8.54, 3.57, 1.88], [8.59, 4.01, 11.25], [4.17, 9.83, 9.37], [0.03, 1.84, 0.72], [1.12, 4.57, 3.99], [1.74, 7.71, 1.5], [2.8, 0.74, 4.12]], "Ti": [[1.93, 2.74, 11.29], [7.39, 2.54, 9.88], [1.3, 2.41, 5.02], [11.72, 9.27, 1.96], [6.24, 4.24, 5.54], [7.27, 5.23, 9.07], [5.04, 9.6, 7.01], [8.14, 10.32, 11.65], [3.53, 7.38, 6.89], [6.36, 3.21, 0.6], [8.68, 3.51, 4.63], [10.23, 1.97, 8.95], [6.71, 7.14, 6.97], [9.08, 5.83, 1.26], [9.36, 8.66, 3.36]], "Zr": [[2.34, 10.55, 2.52], [0.01, 0.34, 2.93], [10.52, 1.54, 5.73], [4.57, 4.18, 9.98], [8.21, 6.26, 4.15], [10.97, 3.45, 2.66], [4.3, 1.29, 2.04], [11.59, 7.26, 11.74], [0.29, 9.03, 4.69], [6.96, 7.91, 1.51], [11.18, 4.13, 11.19], [8.43, 0.15, 7.68], [7.24, 9.44, 8.95], [5.1, 11.17, 4.31], [4.89, 7.26, 9.64], [3.05, 3.82, 6.8], [2.26, 11.64, 9.8], [1.08, 6.16, 5.99], [5.47, 0.21, 9.4], [3.68, 3.88, 3.65], [7.74, 9.53, 5.68], [9.29, 1.46, 0.36], [3.32, 0.44, 6.78], [4.27, 6.32, 0.81], [11.61, 11.19, 7.73], [5.56, 7.9, 4.32], [11.49, 6.5, 8.79], [2.69, 6.98, 3.58], [2.59, 9.01, 11.44], [7.26, 11.11, 2.48]]}}, "density": {"method": "The volume that VASP's r²SCAN gave after the learned potential's quench.", "known_error": "Against 31 measured amorphous metals it was 3% high on average, and its root-mean-square error in a change was 9%.", "g_per_cm3": 7.32}, "resistivity": {"method": "Calculated by the Kubo–Greenwood formula, in r²SCAN without spin, by our plane-wave PAW DFT code, at 500 eV on a shifted 3×3×3 mesh. The formula's delta function is broadened to a half-width of 0.1 eV at 1/e of its height. The conductivity is averaged over the axes. The structure is VASP's relaxed one, with no thermal motion, so the temperature enters only by the Fermi function. Spin–orbit coupling, localisation beyond the cell, and a real sample's impurities, voids and surfaces are left out.", "known_error": "It narrowly missed our bar on 93 measured amorphous metals with under 40% of Mn, Fe and Co. It was about 10% low on average, and the root-mean-square error of the logarithm was 26% (32% among films), against 53% for one constant. By a split made afterwards, the 71 that are based on transition metals give 21% against 28%, with 83% of clearly different pairs in the right order, where our bar is 85%. All ten that measure over 300 µΩ cm came out at 0.4 to 0.7 of that. Only one of the 93 held nitrogen, and none was a boride or phosphide of an early transition metal.", "at_300_k_microohm_cm": 174.0, "at_other_broadenings_microohm_cm": {"0.05 eV": 180.0, "0.2 eV": 165.0, "0.4 eV": 154.0}, "notes_on_the_results": {"cautions": ["Among the checked alloys that were calculated at 100 to 200 µΩ cm, one constant did as well as this method (22%), so a small difference from another such alloy may not be real."]}}, "density_of_states": {"method": "Our sums over the same levels, in r²SCAN without spin, by our plane-wave PAW DFT code, each broadened by exp(−x²/s²) with s = 0.15 eV, and counting both spins.", "known_error": "It wasn't checked against measurements. A measured Sommerfeld coefficient is larger than the bare one, by the electrons' coupling to vibrations and spins.", "at_the_fermi_level_per_ev_and_atom": 0.89}, "run_times": ["r²SCAN ground state and Kubo–Greenwood sums in our DFT code (101 atoms): 402 s on 16 vCPUs (AMD EPYC)."]}